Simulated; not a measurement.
{"formula": "Ce2PoO2", "space_group": "I4/mmm", "property": "magnetic ground state among collinear orders", "method": {"name": "r²SCAN", "program": "dft", "known_error": "On compounds of Ce, Yb and the actinides in our tests, it told rightly whether a magnet has a net moment or is an antiferromagnet in 29 of 41, and gave moments to 30 of 43 that have no magnetic order."}, "notes": ["The moments are spins alone, and a site's is that within a sphere whose radius is about 0.4 of its atom's shortest bond.", "The values with spin–orbit coupling rest on a further run, with no atom moved and the spins started along c. All the others leave it out. A small change in Ce's spin doesn't show that the coupling matters little.", "One compound that might be among its lowest competing phases, Ce₅Po₃ (structure by analogy, space group Pnma, with 32 atoms in its primitive cell), went uncalculated, so the energy above the hull may be too low.", "Rough estimates, from structures that learned potentials relaxed, put some other structures of this formula higher, and DFT didn't calculate them.", "Nearly all the compounds of Po from which the hull is built are copies of like elements' compounds, so a missing competing phase is likelier than usual.", "r²SCAN leaves the 4f electron of trivalent Ce at the Fermi level, which can make an insulator a metal. A partly filled 4f shell has several states in r²SCAN, and a calculation can end in one that is up to 0.1 eV per atom above the lowest.", "Beside the open 4f shell of trivalent Ce, Eu or Yb, the gap in r²SCAN usually opens at the 4f levels, and was 4 to 8 times too narrow in our tests on five oxides.", "The moment on Ce is the spin alone, without the orbital moment, which opposes the spin and is usually larger."], "caution": "Some of these results are doubtful; see the notes after them.", "values": {"magnetic_order": "ferromagnetic", "kind_of_order_is_decided_in_this_method": false, "net_moment_μB_per_formula_unit": 2.0, "magnetisation_T": 0.21, "site_moments_μB": {"Ce": 0.93}, "with_spin_orbit": {"sizes_of_spin_moments_μB": {"Ce": 0.91}, "net_spin_moment_μB_per_formula_unit": 1.98}, "without_it_on_the_same_k_points": {"sizes_of_spin_moments_μB": {"Ce": 0.93}, "net_spin_moment_μB_per_formula_unit": 2.0}, "list_of_orders_from_another_structure_or_filling": [{"order": "spins opposed in half of the Ce–Ce pairs at 3.73 Å, half at 4.11 Å and none at 4.22 Å", "energy_meV_per_magnetic_atom": -72}, {"order": "spins opposed in half of the Ce–Ce pairs at 3.73 Å, half at 4.11 Å and all at 4.22 Å", "energy_meV_per_magnetic_atom": -70}, {"order": "parallel spins", "energy_meV_per_magnetic_atom": 0}, {"order": "spins opposed in none of the Ce–Ce pairs at 3.73 Å, none at 4.11 Å and all at 4.22 Å", "energy_meV_per_magnetic_atom": 3.8}, {"order": "spins opposed in all of the Ce–Ce pairs at 3.73 Å, none at 4.11 Å and none at 4.22 Å", "energy_meV_per_magnetic_atom": 4.4}]}, "structure": {"cell": {"a": 4.119, "c": 13.153}, "sites": [["Ce", "4e", 0, 0, 0.3387], ["Po", "2a", 0, 0, 0], ["O", "4d", 0, 0.5, 0.25]], "relaxed_in": "r²SCAN", "starting_structure": "a guess, made by putting other elements into another crystal's structure, with its cell estimated from like compounds, by learned potentials and a fit to DFT's volumes"}, "ground_state": {"method": "r²SCAN", "program": "dft", "energy_above_hull_meV_per_atom": 0}, "notes_on_the_results": {"notes": ["Opposed spins lay about as low or lower in the rougher runs, and that order may not have been relaxed in the structure by which parallel spins then gained, so the kind of order isn't decided.", "By their coarse meshes of k-points, the list's energies can be several meV off.", "This is the lowest state found from nine collinear starts. The list's distances and energies, per Ce, are from rougher runs with fewer k-points, on the structure to which parallel spins first relaxed. With the two compared states relaxed and with the full k-points, the best other state lies 2.0 meV per Ce higher. The list leaves out further states, from +6.0 up. In the list, the state at 0 is a metal.", "Parallel spins gain 77 meV per Ce by a distortion that changes the crystal's symmetry, to which an opposed order led, and the comparison allows for that. Much of that gain may come from another filling of the f orbitals, and not from the atoms' moves.", "A distortion to a lower symmetry strains the crystal by up to 0.5% and shifts atoms by up to 0.03 Å, which is averaged out in the structure that is given. Before that averaging, Ce has 4 O (1 at 2.34, 2 at 2.37 and 1 at 2.38 Å).", "The list is from before parallel spins gained 77 meV per Ce, so its differences hold much of that gain, and aren't couplings of the spins."]}}